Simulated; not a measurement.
{"formula": "Ta5WMn4", "space_group": "P4/mmm", "property": "relaxed structure and formation energy", "method": {"name": "r²SCAN", "program": "our DFT code", "known_error": "On alloys and other crystals with few anions or none in our tests, it missed measured formation enthalpies by 0.05 eV per atom and volumes by 1.5% on average. Its competing phases and elements may have used any of our builds. Put on one zero, their energies agreed within 0.13 meV per atom in nine of ten, but about one magnetic run in fifty ended in another state."}, "notes": ["A learned potential took the relaxation's first steps, and DFT finished it. No distortion of lower symmetry was looked for, except any that an order of spins or orbitals brings, so the crystal may be unstable against one.", "The values with spin–orbit coupling rest on a further run, with no atom moved. All the others leave it out. In our tests on six compounds, our DFT code and VASP differed by 0.01 eV per atom on average in the coupling's effect on the formation energy.", "The hull is built from a list of measured and predicted phases of these elements, in the same method. Most of those were relaxed by a learned potential and then loosely by DFT, which in a few left the potential's cell as it was.", "In our tests the cohesive energies of 22 transition metals missed by 0.4 eV per atom on average, and a compound carries its elements' errors in proportion.", "The states at the Fermi level are averaged over about 0.1 eV.", "A label such as Ta1 counts that element's sites, in the structure's order.", "The formation energy is relative to bcc Ta, bcc W and antiferromagnetic δ-Mn (lower in r²SCAN than its usual form).", "Our list of phases has no other structure of this formula, so none was compared."], "structure": {"cell": {"a": 3.081, "c": 15.508}, "sites": [["Ta", "1a", 0, 0, 0], ["Ta", "2g", 0, 0, 0.1952], ["Ta", "2g", 0, 0, 0.3912], ["W", "1d", 0.5, 0.5, 0.5], ["Mn", "2h", 0.5, 0.5, 0.0976], ["Mn", "2h", 0.5, 0.5, 0.2927]], "relaxed_in": "r²SCAN", "before_relaxation": {"source": "a calculated one from the Alexandria database", "space_group": "P4/mmm", "cell": {"a": 3.098, "c": 15.596}, "sites": [["Ta", "1a", 0, 0, 0], ["Ta", "2g", 0, 0, 0.1951], ["Ta", "2g", 0, 0, 0.3912], ["W", "1d", 0.5, 0.5, 0.5], ["Mn", "2h", 0.5, 0.5, 0.0977], ["Mn", "2h", 0.5, 0.5, 0.2927]]}}, "values": {"formation_energy_eV_per_atom": -0.086, "energy_above_hull_meV_per_atom": 41, "cohesive_energy_eV_per_atom": 6.15, "band_gap_eV": 0.0, "states_at_fermi_level_per_eV_per_atom": 0.51, "unenhanced_sommerfeld_coefficient_mJ_per_K2_per_mol_of_atoms": 1.21, "density_g_per_cm3": 14.76, "volume_Å3_per_atom": 14.72, "magnetic_order": "none", "formation_energy_with_spin_orbit_eV_per_atom": -0.097, "band_gap_with_spin_orbit_eV": 0.0, "states_at_fermi_level_with_spin_orbit_per_eV_per_atom": 0.49, "dimensions_of_bonding": 3, "is_polar": false, "nearest_neighbours_Å": {"Ta–Mn": 2.65, "Ta–W": 2.76}, "neighbours": {"Ta1": "8 Mn at 2.65 Å and 6 Ta (2 at 3.03 and 4 at 3.08 Å)", "Ta2": "8 Mn at 2.65 Å and 6 Ta (1 at 3.03, 1 at 3.04 and 4 at 3.08 Å)", "Ta3": "4 Mn at 2.66 Å, 4 W at 2.76 Å and 6 Ta (1 at 3.04, 4 at 3.08 and 1 at 3.37 Å)", "W": "8 Ta at 2.76 Å, 4 W at 3.08 Å and 2 Mn at 3.21 Å", "Mn1": "8 Ta at 2.65 Å and 6 Mn (2 at 3.03 and 4 at 3.08 Å)", "Mn2": "8 Ta (4 at 2.65 and 4 at 2.66 Å), 5 Mn (1 at 3.03 and 4 at 3.08 Å) and 1 W at 3.21 Å"}, "lowest_mixture_of_other_formulas": [{"formula": "TaMn", "space_group": "Pm-3m", "share_of_atoms": 0.8, "formation_energy_eV_per_atom": -0.131, "structure_is_by_analogy": true}, {"formula": "TaW", "space_group": "Imma", "share_of_atoms": 0.2, "formation_energy_eV_per_atom": -0.107, "structure_is_from": "OQMD"}], "energy_above_that_mixture_meV_per_atom": 41}, "notes_on_the_results": {"notes": ["No lower state came from starting with parallel or opposed spins. The first, coarse run had moments, which died in the relaxation."]}, "run_times": {"relaxation_and_ground_state": ["The learned potential PET-OMat, first guess at the structure, which DFT may not use (10 atoms): 8 s on 4 vCPUs (Intel Xeon).", "Our DFT code, r²SCAN single point, 15 runs (10 atoms): from 9 s (256 k-points, light settings) to 27 s (256 k-points, spin-polarised, light settings) on 4 vCPUs (AMD EPYC), summing to 5.0 min.", "Our DFT code, r²SCAN single point, 13 runs (20 atoms, 128 k-points, spin-polarised, light settings): 10 to 22 s each on 16 vCPUs (AMD EPYC), summing to 3.3 min.", "Our DFT code, r²SCAN relaxation, 8 runs (10 atoms, spin-polarised): from 15 s (288 k-points, 4 steps) to 31 s (256 k-points, 8 steps) on 16 vCPUs (AMD EPYC), summing to 3.2 min.", "Our DFT code, r²SCAN single point (10 atoms, 256 k-points, spin-polarised, light settings): 47 s on 4 vCPUs (AMD EPYC).", "Our DFT code, r²SCAN single point with band energies (10 atoms, 324 k-points, bands at 162 k-points): 10 s on 16 vCPUs (AMD EPYC).", "Our DFT code, r²SCAN single point with density of states (10 atoms, 162 k-points, 1,296-point k-mesh for the density of states): 19 s on 4 vCPUs (AMD EPYC).", "Our DFT code, r²SCAN+SOC single point with density of states (10 atoms, 162 k-points, 1,296-point k-mesh for the density of states): 24 s on 16 vCPUs (AMD EPYC).", "Together these used 2.3 vCPU-hours."]}}